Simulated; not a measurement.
{"formula": "Y4SnSeS2", "space_group": "P2/m", "property": "relaxed structure and formation energy", "method": {"name": "r²SCAN", "program": "dft", "known_error": "On compounds other than oxides and halides in our tests, it missed measured formation enthalpies by 0.06 eV per atom and volumes by 1.6% on average. Its competing phases and elements may have used any of our builds. Put on one zero, their energies agreed within 0.13 meV per atom in nine of ten, but about one magnetic run in fifty ended in another state."}, "notes": ["A learned potential took the relaxation's first steps, and DFT finished it. No distortion of lower symmetry was looked for, except any that an order of spins or orbitals brings, so the crystal may be unstable against one.", "The values with spin–orbit coupling rest on a further run, with no atom moved. All the others leave it out.", "The hull is built from a list of measured and predicted phases of these elements, in the same method. Most of those were relaxed by a learned potential and then loosely by DFT, which in a few left the potential's cell as it was.", "In our tests the cohesive energies of 22 transition metals missed by 0.4 eV per atom on average, and a compound carries its elements' errors in proportion.", "The states at the Fermi level are averaged over about 0.1 eV.", "A label such as Y1 counts that element's sites, in the structure's order.", "Our list of phases has no other structure of this formula, so none was compared."], "values": {"formation_energy_eV_per_atom": -1.84, "energy_above_hull_meV_per_atom": 50, "cohesive_energy_eV_per_atom": 5.36, "band_gap_eV": 0.0, "states_at_fermi_level_per_eV_per_atom": 0.34, "unenhanced_sommerfeld_coefficient_mJ_per_K2_per_mol_of_atoms": 0.79, "density_g_per_cm3": 5.32, "volume_Å3_per_atom": 24.09, "magnetic_order": "none", "formation_energy_with_spin_orbit_eV_per_atom": -1.841, "band_gap_with_spin_orbit_eV": 0.0, "states_at_fermi_level_with_spin_orbit_per_eV_per_atom": 0.34, "dimensions_of_bonding": 3, "is_polar": false, "nearest_neighbours_Å": {"Y–S": 2.81, "Y–Se": 2.94, "Y–Sn": 2.96}, "neighbours": {"Y1": "3 S (1 at 2.82 and 2 at 2.83 Å), 2 Se at 2.95 Å and 1 Sn at 2.96 Å", "Y2": "3 S (2 at 2.81 and 1 at 2.85 Å), 1 Se at 2.94 Å and 2 Sn at 2.97 Å [YS₃Se, with angles of 91, 92, 93 and 175°]", "Sn": "6 Y (2 at 2.96 and 4 at 2.97 Å) [octahedron, angles 86 to 94°]", "Se": "6 Y (2 at 2.94 and 4 at 2.95 Å)", "S1": "6 Y (4 at 2.83 and 2 at 2.85 Å)", "S2": "6 Y (4 at 2.81 and 2 at 2.82 Å)"}, "shortest_distances_of_other_pairs_Å": {"Y–Y": 3.87}, "lowest_mixture_of_other_formulas": [{"formula": "Y5Sn3S", "space_group": "P6_3/mcm", "share_of_atoms": 0.375, "formation_energy_eV_per_atom": -1.273, "structure_is_by_analogy": true}, {"formula": "Y7S8", "space_group": "Fm-3m", "share_of_atoms": 0.312, "formation_energy_eV_per_atom": -2.345, "structure_is_by_analogy": true}, {"formula": "Y5Se6", "space_group": "C2/m", "share_of_atoms": 0.229, "formation_energy_eV_per_atom": -2.145, "structure_is_from": "Alexandria"}, {"formula": "YS", "space_group": "Fm-3m", "share_of_atoms": 0.083, "formation_energy_eV_per_atom": -2.264, "structure_is_from": "the Materials Project"}], "energy_above_that_mixture_meV_per_atom": 50}, "structure": {"cell": {"a": 7.086, "b": 4.069, "c": 7.086, "beta": 109.36}, "sites": [["Y", "2m", 0.2455, 0, 0.7336], ["Y", "2n", 0.2604, 0.5, 0.2678], ["Sn", "1a", 0, 0, 0], ["Se", "1e", 0.5, 0.5, 0], ["S", "1f", 0, 0.5, 0.5], ["S", "1g", 0.5, 0, 0.5]], "relaxed_in": "r²SCAN", "before_relaxation": {"source": "a calculated one from the Alexandria database", "space_group": "P2/m", "cell": {"a": 7.094, "b": 4.066, "c": 7.118, "beta": 109.31}, "sites": [["Y", "2m", 0.246, 0, 0.7321], ["Y", "2n", 0.2624, 0.5, 0.2709], ["Sn", "1a", 0, 0, 0], ["Se", "1e", 0.5, 0.5, 0], ["S", "1f", 0, 0.5, 0.5], ["S", "1g", 0.5, 0, 0.5]]}}, "notes_on_the_results": {"notes": ["Through its 2 Se and 3 S, Y1 shares edges with 8 Y, and corners with 9 Y (Y–S/Se–Y 93 to 180°). Through its 1 Se and 3 S, Y2 shares edges with 5 Y, and corners with 10 Y (Y–S/Se–Y 93 to 180°). That count leaves out Sn.", "The formation energy is relative to hcp Y (ferromagnetic in r²SCAN, unlike the real metal; the moments lower that metal by about 40 meV per Y atom), grey Sn, trigonal Se and orthorhombic S₈.", "No lower state came from starting with parallel spins."]}, "run_times": {"relaxation_and_ground_state": ["The learned potential PET-MAD, first guess at the structure, which DFT may not use (8 atoms): 16 s on 4 vCPUs (AMD EPYC).", "r²SCAN single point, 4 runs (8 atoms): from 11 s (168 k-points, light settings) to 23 s (168 k-points, spin-polarised, light settings) on 4 vCPUs (AMD EPYC), summing to 63 s.", "r²SCAN single point (8 atoms, 432 k-points): 12 s on 16 vCPUs (AMD EPYC).", "r²SCAN relaxation (8 atoms, 224 k-points, 5 steps): 10 s on 16 vCPUs (AMD EPYC).", "r²SCAN single point with band energies (8 atoms, 240 k-points, bands at 298 k-points): 11 s on 16 vCPUs (AMD EPYC).", "r²SCAN single point with density of states (8 atoms, 96 k-points, 768-point k-mesh for the density of states): 8 s on 16 vCPUs (AMD EPYC).", "r²SCAN+SOC single point with density of states (8 atoms, 96 k-points, 768-point k-mesh for the density of states): 34 s on 16 vCPUs (AMD EPYC).", "Together these used 25 vCPU-minutes."]}}